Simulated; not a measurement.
{"title": "Diffusion of Ag through Nb₂N, by Nb vacancies", "series": ["Ag in conducting nitrides, on a metal's site", "Guests in Nb₂N, on the Nb site"], "method": "Plane-wave PAW DFT in our DFT code, in a neutral periodic cell of the ideal crystal, of fixed size, at 0 K, with no zero-point energy or spin–orbit coupling. The learned potential PET-OMat-S 1.0 proposed starting structures, and gives none of the values. r²SCAN relaxed them with quicker settings: a 2×2×2 k-mesh, a smearing of 0.2 eV, coarser grids, larger cores for a host's late metals, and plane waves that fade out around 390 eV. r²SCAN's energies are single points at those structures, on a 6×6×6 mesh (interpolated from a coarser one) with that cutoff at 510 eV and a search for lower electronic and magnetic states, and are extrapolated from a smearing of 0.1 eV to none. PBEsol, RPBE and optB86b-vdW gave single points on the coarse mesh, with spin only where r²SCAN has moments and with those structures stretched to each one's own lattice, and take r²SCAN's correction for the mesh. HSE06 did likewise at r²SCAN's lattice, for r²SCAN's lowest form and highest saddle alone, though a hybrid on so coarse a mesh is unreliable in a conductor.", "search": "The potential found 24 forms and tried 108 paths between them. r²SCAN then made 21 relaxations, screened the saddles that could matter by single points, and made 26 climbing-image elastic bands, from bent starts. No saddle's vibrations were calculated. The search allows one vacancy, within 5.5 Å of the guest, and at most one host atom on a wrong site, so it leaves out clusters of vacancies. This is diffusion through the perfect lattice, while in a real film grain boundaries are often much faster.", "definitions": "The migration barrier is the highest saddle of the lowest path found on which the guest can travel without end, over the defect's lowest form. The pair has to travel as a whole, so the vacancy must also get round the guest, or leave it and come back. A binding energy is positive where the two attract. The activation energies are the highest saddle over the lone guest on its site, with and without the cost of making the vacancy, and hold at low temperature while few guests are paired. But where a vacancy costs less than the binding energy, most guests on these sites are paired in equilibrium, so the one with equilibrium vacancies counts from the pair, and equals the migration barrier. Clusters aren't allowed for. A guest that prefers another sort of site has to pay that difference too. A removed host atom goes to a reservoir at either of two limits. Each is where the host meets that pure element (body-centred cubic Nb; N₂ gas) or, if that comes first, where the other element's vacancies cost nothing. Each method has its own limits, which are named as in r²SCAN. These are outer bounds, which ignore antisites, the host's other compounds and any that the guest would form. A relaxation volume is by how much the defect would swell the crystal at a fixed shape (which the bulk modulus also assumes), and directions are on the conventional cell's three axes.", "known_errors": "Against measurements, the main method's activation energies with equilibrium vacancies, taken at a pure element's chemical potential or midway between the two and not at these records' narrower limits, were 51% off on average (2.25 eV, and at worst 101% too high, for Mo in MoSi₂) for 10 cases in TiC, ZrC, NbC, NiAl, MoSi₂, TiSi₂, CoSi₂ and TiN, and 9 were too high. That misses our mark for the values. The other functionals erred alike. The cell's size and the search's limits explain a part. The rest, which wasn't tested, is probably that real samples are off stoichiometry, and diffuse by clusters of defects or along boundaries. So diffusion in a real film may be many decades faster. The barrier wasn't checked apart from the other terms. In tests, a final mesh 1.6 times as dense moved 9 barriers by 0.01 eV on average (0.4% of their size, and 0.03 eV at most), and 21 vacancies' formation energies by 0.03 eV on average (1.4% of their size, and 0.13 eV at most). Cells of twice the size moved 14 barriers by 0.09 eV on average (3.0% of their size, and 0.39 eV at most), and 12 vacancies' formation energies by 0.07 eV on average (2.3% of their size, and 0.29 eV at most). VASP in our DFT code's place moved 7 barriers by 0.01 eV on average (0.3% of their size, and 0.02 eV at most), and 4 vacancies' formation energies by 0.01 eV on average (0.3% of their size, and 0.02 eV at most). The search can miss a lower path or form. Of 53 routes that a test searched again, twice as hard and with other potentials, 4 ended with a saddle or a resting form over 0.1 eV lower, and 2 with one that much higher, by up to 23% of the barrier. Binding energies are less sure in proportion. The denser mesh moved 7 of them by 0.03 eV on average (9% of their size, and 0.06 eV at most), and the larger cells moved 10 by 0.04 eV (10%, and 0.14 eV at most).", "host": {"name": "Nb₂N", "structure": "ε-Fe₂N type, a hexagonal metal with half its octahedral holes filled", "space_group": "P-31m (162)", "r²SCAN lattice constants, Å": [5.304, 5.304, 4.977], "r²SCAN bulk modulus, GPa": 270, "supercell": "108 sites, at least 11.72 Å from their images", "formation energy, eV per atom": {"r²SCAN": -1.05, "PBEsol": -1.07, "RPBE": -0.81, "optB86b-vdW": -1.05}, "r²SCAN mean Bader charges, e": {"Nb": 0.89, "N": -1.78}, "r²SCAN chemical potentials, in eV from the pure elements'": {"Nb-rich": {"Nb": 0.0, "N": -3.15}, "N-rich": {"Nb": -1.58, "N": 0.0}}}, "values": {"migration barrier, eV": {"r²SCAN": 3.37, "PBEsol": 3.38, "RPBE": 3.21, "optB86b-vdW": 3.3, "HSE06": 3.49}, "vacancy's formation energy, eV": {"against pure Nb": {"r²SCAN": 2.93, "PBEsol": 3.18, "RPBE": 2.66, "optB86b-vdW": 3.1}, "Nb-rich": {"r²SCAN": 2.93, "PBEsol": 3.18, "RPBE": 2.66, "optB86b-vdW": 3.1}, "N-rich": {"r²SCAN": 1.35, "PBEsol": 1.58, "RPBE": 1.44, "optB86b-vdW": 1.52}}, "activation energy with equilibrium vacancies, eV": {"Nb-rich": {"r²SCAN": 5.97, "PBEsol": 6.23, "RPBE": 5.53, "optB86b-vdW": 6.05}, "N-rich": {"r²SCAN": 4.39, "PBEsol": 4.62, "RPBE": 4.31, "optB86b-vdW": 4.47}}, "binding energy of the lowest pair, eV": {"r²SCAN": 0.33, "PBEsol": 0.33, "RPBE": 0.34, "optB86b-vdW": 0.35}, "activation energy at a fixed concentration of vacancies, eV": {"r²SCAN": 3.04, "PBEsol": 3.04, "RPBE": 2.87, "optB86b-vdW": 2.95}, "r²SCAN binding energy of a pair 5.3 Å apart, partly with the quicker settings, eV": 0.02, "the path's highest hop that moves the guest": {"in which": "the guest moves 2.71 Å", "its top over the lowest pair, eV": {"r²SCAN": 0.86, "PBEsol": 0.88, "RPBE": 0.79, "optB86b-vdW": 0.86}}, "directions": "That barrier is for travel within the (0 0 1) plane or any equivalent. A vacancy that goes further than 5.5 Å from the guest wasn't tried, and might open more directions at that barrier.", "migration barrier in all three dimensions (an upper bound), eV": {"r²SCAN": 3.73, "PBEsol": 3.64, "RPBE": 3.56, "optB86b-vdW": 3.58}, "agreement": "r²SCAN, PBEsol, RPBE and optB86b-vdW put the migration barrier from 3.21 to 3.38 eV, a spread of 5% of r²SCAN's value."}, "rates": {"about": "Each is log₁₀ of a rate in s⁻¹, as ν exp(−E/kT) with that functional's energy. ν is 4.4 THz, the frequency in a sine-shaped well of the limiting hop's r²SCAN height, length and mass. That leaves out the entropy and the number of equivalent hops, which can add two or more decades, and an error of 0.1 eV is 0.75 decades at 400 °C.", "one pair's passages over the highest saddle": {"100 °C": {"r²SCAN": -32.8, "PBEsol": -33.0, "RPBE": -30.8, "optB86b-vdW": -32.0}, "400 °C": {"r²SCAN": -12.6, "PBEsol": -12.6, "RPBE": -11.4, "optB86b-vdW": -12.1}, "800 °C": {"r²SCAN": -3.2, "PBEsol": -3.2, "RPBE": -2.5, "optB86b-vdW": -2.9}}}, "the lowest form, in r²SCAN": {"form": "The guest is on a site of Nb, 0.48 Å from its centre. Empty site: Nb (2.6 Å from the guest).", "guest's nearest atoms' distances, Å": {"N": [2.33, 2.47, 2.47], "Nb": [2.83, 2.83, 2.86, 2.86]}, "guest's Bader charge, e": -0.18, "guest's Bader volume, Å³": 18.7, "guest's moment, μB": 0.0, "relaxation volume, Å³": -2.6, "atoms around the guest (x y z from it, Å)": "N -1.07 1.85 0.94; N 1.73 0.21 -1.75; N -1.05 -1.39 -1.75; Nb 0.76 1.74 2.10; Nb -1.88 0.21 2.10; Nb 2.50 -1.32 -0.41; Nb -0.11 -2.83 -0.41; Nb 2.50 1.69 -0.41; Nb -2.72 -1.32 -0.41; Nb 0.76 -1.31 -2.87; Nb -0.12 3.24 -0.38; Nb -2.75 1.73 -0.38; N 1.65 -2.87 0.79; Nb 0.79 1.70 -2.93; Nb -1.87 0.16 -2.93"}, "the highest saddle, in r²SCAN": {"on a hop in which": "an atom of Nb moves 2.91 Å", "that atom's nearest atoms' distances, Å": {"N": [1.99, 2.49]}, "guest's nearest atoms' distances, Å": {"N": [2.33, 2.34, 2.54], "Nb": [2.74, 2.87, 2.92, 2.95, 2.95, 2.97]}, "guest's Bader charge, e": -0.36, "guest's Bader volume, Å³": 17.7, "guest's moment, μB": 0.0, "relaxation volume, Å³": 0.7, "atoms around the guest (x y z from it, Å)": "N -0.90 1.79 1.19; N -0.90 -1.54 -1.52; N 1.87 0.06 -1.72; Nb 2.74 -0.04 0.07; Nb -1.71 0.12 2.30; Nb 0.99 -1.46 2.33; Nb 0.06 -2.94 -0.20; Nb -2.57 -1.44 -0.17; Nb 0.88 1.60 2.34; Nb -2.57 1.63 -0.13; Nb 0.09 3.13 -0.18; Nb -1.70 0.03 -2.70; Nb 0.91 -1.45 -2.69; Nb 0.95 1.63 -2.65"}, "path": {"about": "Energies here are r²SCAN's with the quicker settings, over form A, which is the lowest with the final ones. These hops can be repeated without end, and each round advances the guest by 2.65 Å along [1 0 0] on average.", "forms": {"A": {"energy, eV": 0.0, "form": "The guest is on a site of Nb, 0.48 Å from its centre. Empty site: Nb (2.6 Å from the guest)."}, "B": {"energy, eV": 0.27, "form": "The guest is on a site of Nb, 0.29 Å from its centre. Empty site: Nb (2.9 Å from the guest)."}, "C": {"energy, eV": 0.39, "form": "The guest is on a site of Nb, 0.27 Å from its centre. Empty site: Nb (5.1 Å from the guest)."}, "D": {"energy, eV": 0.4, "form": "The guest is on a site of Nb, 0.24 Å from its centre. Empty site: Nb (5.2 Å from the guest)."}, "E": {"energy, eV": 0.3, "form": "The guest is on a site of Nb, 0.29 Å from its centre. Empty site: Nb (2.9 Å from the guest)."}}, "hops": [{"from": "B", "to": "C", "in which": "an atom of Nb moves 2.92 Å", "top, eV": 3.09}, {"from": "C", "to": "D", "in which": "an atom of Nb moves 2.87 Å", "top, eV": 3.17}, {"from": "D", "to": "C", "in which": "an atom of Nb moves 2.87 Å", "top, eV": 3.17}, {"from": "C", "to": "B", "in which": "an atom of Nb moves 2.92 Å", "top, eV": 3.09}, {"from": "B", "to": "E", "in which": "an atom of Nb moves 2.91 Å", "top, eV": 3.36}, {"from": "E", "to": "B", "in which": "the guest moves 2.71 Å", "top, eV": 0.89}]}, "run_times": ["r²SCAN relaxation of the perfect supercell, in our DFT code (108 atoms): 61 s on 16 vCPUs (AMD EPYC).", "r²SCAN single points at the full cutoff, on the fine mesh with a search for lower electronic states, and on the coarse mesh, in our DFT code, 12 runs (107 to 108 atoms): 606 to 2,294 s each on 16 vCPUs (AMD EPYC, Intel Xeon).", "single points in PBEsol, RPBE, optB86b-vdW, in our DFT code, 4 runs (107 to 108 atoms): 134 to 5,931 s each on 8 vCPUs (AMD EPYC, Intel Xeon).", "relaxations of a reference crystal or molecule in each functional, in our DFT code, 8 runs (1 to 9 atoms): 7 to 87 s each on 8 vCPUs (AMD EPYC).", "a search for forms and paths with the learned potential PET-OMat-S 1.0, which only proposes structures (107 atoms): 658 s on 8 vCPUs (AMD EPYC).", "a stretch of the search for the lowest path, which is many r²SCAN relaxations and elastic bands, in our DFT code, 5 runs (107 atoms): 319 to 3,016 s each on 16 vCPUs (AMD EPYC, Intel Xeon).", "single points in HSE06, in our DFT code (107 atoms): 56 s on one H100.", "a search for single sites' forms with the learned potential PET-OMat-S 1.0, which only proposes structures, 2 runs (107 to 108 atoms): 101 to 229 s each on 4 vCPUs (AMD EPYC, Intel Xeon).", "r²SCAN relaxations of one site, in our DFT code, 2 runs (107 to 108 atoms): 96 to 442 s each on 8 vCPUs (AMD EPYC, Intel Xeon)."]}